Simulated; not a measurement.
{"material": "amorphous SiO₂/largely crystalline HfO₂ with an oxide layer of 75% Mo and 25% Ba", "family": "dipole layers between amorphous silica and largely crystalline hafnia", "design": {"dopant": "Mo", "codopant": "Ba", "share": 25}, "added_cations_1e14_per_cm2": {"Ba": 1.81, "Mo": 5.44}, "method": "Learned potentials made this structure. NEP89 quenched the two films, and PET-MAD relaxed them, and then, with every mass set to 25 u, melted the middle of the stack at 5000 K, held it at 3200 K for 4.5 ps, cooled it to 1400 K in 9 ps and then to 100 K, and relaxed it. r²SCAN at 500 eV (PAW, Γ point, dipole correction) then relaxed it for up to 12 steps, towards 0.12 eV/Å. Atoms tagged 0 stayed where the potentials put them, and those tagged 2 moved as one body. The undoped stacks' and crystalline oxides' values were calculated beforehand in the DFT code, with the same PAW files. A threshold shift is the vacuum step of a blank, which is the same stack with a layer of HfO₂, less this stack's.", "check_against_measurements": "This method missed its check: for six elements, differences between mean shifts were 0.32 V off, where 0.25 was allowed and predicting no change gives 0.44. That supports a large change's direction, and not its size. The other quantities are unchecked. No measured shift was compared for Ba. No measured shift was compared for Mo.", "limits": "There is no silicon channel, gate metal or fixed charge, and the layer was put at the interface by hand. The potentials have no explicit long-range electrostatics. PET-MAD's energies favour large dipoles more than r²SCAN's do, so it probably exaggerates differences between layers. The slab's free faces can set its gap. The melt's height is fixed by an assumed volume for each oxide, which the added thickness mostly repeats.", "note": "This is one small glass. Its step scatters from glass to glass by 0.6 to 1.2 V, depending on the layer, so only the mean of many is a prediction. A state's shares are as the DFT code divides it among the atoms, and another division would give other shares.", "zero_of_the_shifts": "The blank only adds HfO₂ to HfO₂, which should shift nothing, yet its vacuum step lies 0.26 ± 0.05 V from that of the stack with no layer, for an unknown cause. So the zero of these shifts is unsure by about that much, and those from the blank were mostly more negative than the measured ones.", "threshold_shift_of_all_cells_V": {"mean": -0.727, "standard_error": 0.089, "cells": 125, "mean_from_the_stack_with_no_layer": -0.458}, "r2SCAN": {"vacuum_step_hafnia_less_silica_eV": 1.321, "slab_gap_eV": 1.788, "highest_filled_state_shares": {"O": 0.95, "Si": 0.0, "Hf": 0.05, "Ba": 0.0, "Mo": 0.0}, "lowest_empty_state_shares": {"O": 0.39, "Si": 0.02, "Hf": 0.0, "Ba": 0.01, "Mo": 0.58}, "threshold_shift_V": -3.143, "largest_force_left_eV_per_angstrom": 0.15, "dopants": {"Ba": {"effective_coordination_number": 4.93, "oxygen_bond_angstrom": 2.585, "share_of_its_oxygens_on_Si": 0.38, "share_of_its_oxygens_on_Hf": 0.0}, "Mo": {"effective_coordination_number": 3.79, "oxygen_bond_angstrom": 1.779, "share_of_its_oxygens_on_Si": 0.17, "share_of_its_oxygens_on_Hf": 0.35}}, "Si_O_Si_bridges": 45, "oxygens_on_one_Si": 6, "O_O_bonds": 0}, "structure_from_the_learned_potentials": {"cell_angstrom": [10.5, 10.5, 30.0], "elements": "O O Si O O O O O O Si Si Si Si O O Si O Si O O O Si Si O O Si O O Si O O O O Si O Si Si O O Si O O O O O O O O Si O O O Si O O O O Si Si Si Si O Si Si O O O O O Si O O Hf O O Hf O Hf Hf O O O Hf Hf O O Hf O Hf O Hf O O O Hf O Hf O O O O O Hf O O O O O O O O O O O O O O O O Hf O O Hf Hf O O O Hf O O Hf Hf O O O Hf O O Hf Hf O Hf Hf Hf O O O O O O O O Ba O O O Mo Mo O O O O Mo Mo O O O O O Ba Mo Mo", "tags": "1100100101001000111011101110101010011110011010010110010101100001001110102121212121212111222222121111122122221112111121111112112222112222122121221111111111111111111111111111", "positions_angstrom": [[1.378, 2.376, 12.863], [4.268, 8.601, 9.666], [0.344, 5.976, 5.978], [9.718, 9.804, 5.166], [4.515, 1.959, 12.771], [4.152, 6.838, 7.664], [7.251, 0.693, 5.05], [2.895, 2.274, 8.676], [0.529, 8.757, 7.285], [9.795, 9.262, 11.448], [0.458, 9.596, 8.657], [3.5, 6.407, 6.238], [4.687, 5.146, 11.313], [6.832, 5.11, 6.528], [0.654, 3.058, 7.709], [5.507, 4.121, 6.396], [6.999, 10.134, 9.494], [9.115, 6.8, 12.773], [3.599, 6.214, 11.617], [6.113, 8.684, 7.67], [3.302, 0.364, 10.946], [4.299, 2.991, 9.14], [7.55, 5.476, 10.438], [4.323, 5.068, 5.781], [9.923, 5.445, 13.302], [3.006, 9.326, 10.508], [8.499, 6.416, 11.312], [5.189, 3.599, 7.904], [1.283, 2.022, 8.774], [5.562, 2.706, 5.524], [9.606, 2.685, 12.329], [8.28, 10.356, 7.254], [0.08, 0.12, 11.9], [6.818, 10.139, 7.937], [4.544, 0.043, 5.134], [4.651, 1.099, 11.418], [5.484, 3.055, 13.507], [8.212, 9.432, 11.732], [9.911, 9.114, 9.8], [5.759, 1.071, 5.687], [3.595, 9.379, 7.285], [3.947, 4.223, 10.135], [7.801, 3.951, 10.889], [9.48, 6.137, 6.907], [7.06, 2.719, 13.17], [8.721, 3.647, 7.258], [3.735, 7.748, 5.276], [1.889, 9.256, 9.322], [0.486, 8.895, 5.651], [0.771, 2.141, 10.302], [7.938, 5.655, 8.888], [1.92, 6.02, 6.455], [4.563, 8.34, 8.089], [7.909, 1.401, 11.023], [1.916, 9.595, 5.206], [5.13, 1.97, 10.105], [0.292, 7.362, 5.081], [7.208, 10.456, 11.03], [8.026, 2.735, 11.889], [8.717, 0.44, 5.782], [3.476, 9.358, 5.656], [0.119, 4.393, 5.499], [10.071, 3.192, 6.493], [0.358, 1.694, 11.798], [9.642, 1.796, 5.781], [0.574, 0.648, 8.281], [5.775, 10.474, 11.746], [2.416, 8.481, 11.672], [5.17, 4.412, 12.683], [8.234, 5.179, 7.395], [10.221, 7.952, 12.304], [5.866, 0.78, 7.284], [6.673, 5.945, 23.423], [8.333, 5.469, 19.129], [4.924, 7.059, 23.132], [6.598, 7.028, 19.462], [6.671, 4.572, 24.895], [5.014, 4.332, 20.766], [1.425, 3.282, 24.523], [10.161, 6.549, 17.666], [3.174, 4.573, 24.894], [6.602, 8.448, 20.996], [8.424, 8.532, 24.519], [2.946, 1.455, 19.316], [1.426, 9.787, 22.936], [4.978, 0.776, 19.56], [8.438, 4.264, 20.819], [10.212, 3.174, 21.151], [3.172, 5.945, 23.42], [3.173, 9.822, 24.895], [10.174, 0.699, 23.419], [10.174, 4.575, 24.896], [3.174, 2.132, 24.95], [6.674, 7.382, 24.948], [1.408, 9.537, 20.851], [1.425, 4.536, 22.939], [10.202, 7.013, 19.656], [10.128, 5.678, 21.203], [1.52, 5.596, 19.272], [8.448, 8.012, 19.393], [4.886, 5.732, 19.346], [8.422, 4.537, 22.94], [8.424, 3.281, 24.522], [10.141, 0.456, 21.353], [10.174, 2.134, 24.947], [3.173, 7.381, 24.945], [4.924, 1.81, 23.132], [10.174, 7.385, 24.947], [8.509, 2.87, 19.282], [3.206, 8.425, 21.103], [8.46, 0.365, 19.358], [8.422, 9.786, 22.935], [6.676, 3.122, 21.074], [1.163, 0.361, 19.335], [0.868, 9.368, 16.69], [3.046, 0.459, 21.196], [8.423, 7.061, 23.131], [1.428, 8.139, 19.33], [6.748, 5.713, 21.191], [6.832, 1.633, 19.636], [3.174, 5.636, 21.288], [6.754, 0.423, 21.313], [10.135, 1.688, 19.752], [6.673, 0.696, 23.422], [8.023, 7.357, 13.769], [3.381, 3.148, 20.573], [10.173, 9.825, 24.888], [1.425, 8.532, 24.519], [4.923, 9.783, 22.938], [1.425, 1.813, 23.132], [8.405, 9.482, 20.845], [1.523, 4.205, 20.741], [4.925, 4.534, 22.937], [6.674, 2.132, 24.948], [6.674, 9.823, 24.894], [4.924, 8.529, 24.521], [10.046, 4.174, 17.006], [8.423, 1.813, 23.131], [3.173, 0.696, 23.423], [3.229, 6.979, 19.665], [1.423, 7.062, 23.13], [4.906, 9.628, 20.777], [10.173, 5.947, 23.423], [4.925, 3.281, 24.521], [5.671, 3.325, 18.772], [0.985, 4.645, 11.241], [4.894, 8.227, 19.208], [2.168, 4.313, 16.809], [3.352, 9.211, 15.611], [5.538, 6.871, 14.923], [7.205, 3.978, 16.854], [5.995, 5.808, 10.605], [1.987, 6.484, 9.834], [8.582, 5.968, 15.66], [1.321, 2.798, 19.242], [2.769, 7.065, 17.472], [8.563, 5.078, 17.197], [1.333, 5.771, 17.018], [5.298, 3.065, 15.111], [6.982, 6.784, 17.357], [2.188, 4.805, 13.672], [1.203, 6.444, 15.439], [7.078, 7.367, 15.537], [5.491, 2.731, 17.03], [10.188, 8.445, 21.158], [7.074, 9.036, 15.761], [6.448, 1.334, 17.282], [3.852, 2.213, 17.405], [3.203, 10.19, 18.153], [3.194, 7.382, 13.821], [0.81, 4.24, 12.893], [2.466, 8.99, 17.078]]}, "structure_after_r2SCAN": {"cell_angstrom": [10.5, 10.5, 30.0], "elements": "O O Si O O O O O O Si Si Si Si O O Si O Si O O O Si Si O O Si O O Si O O O O Si O Si Si O O Si O O O O O O O O Si O O O Si O O O O Si Si Si Si O Si Si O O O O O Si O O Hf O O Hf O Hf Hf O O O Hf Hf O O Hf O Hf O Hf O O O Hf O Hf O O O O O Hf O O O O O O O O O O O O O O O O Hf O O Hf Hf O O O Hf O O Hf Hf O O O Hf O O Hf Hf O Hf Hf Hf O O O O O O O O Ba O O O Mo Mo O O O O Mo Mo O O O O O Ba Mo Mo", "tags": "1100100101001000111011101110101010011110011010010110010101100001001110102121212121212111222222121111122122221112111121111112112222112222122121221111111111111111111111111111", "positions_angstrom": [[1.344, 2.397, 12.921], [4.275, 8.632, 9.658], [0.344, 5.976, 5.978], [9.718, 9.804, 5.166], [4.505, 2.032, 12.745], [4.152, 6.838, 7.664], [7.251, 0.693, 5.05], [2.894, 2.303, 8.671], [0.529, 8.757, 7.285], [9.795, 9.281, 11.458], [0.458, 9.596, 8.657], [3.5, 6.407, 6.238], [4.699, 5.23, 11.276], [6.832, 5.11, 6.528], [0.654, 3.058, 7.709], [5.507, 4.121, 6.396], [6.981, 10.143, 9.492], [9.141, 6.775, 12.749], [3.6, 6.29, 11.58], [6.113, 8.684, 7.67], [3.312, 0.39, 10.937], [4.297, 3.022, 9.152], [7.556, 5.473, 10.422], [4.323, 5.068, 5.781], [9.982, 5.475, 13.353], [3.011, 9.36, 10.489], [8.627, 6.302, 11.263], [5.189, 3.599, 7.904], [1.285, 2.025, 8.786], [5.562, 2.706, 5.524], [9.587, 2.747, 12.263], [8.28, 10.356, 7.254], [0.055, 0.16, 11.894], [6.818, 10.139, 7.937], [4.544, 0.043, 5.134], [4.654, 1.139, 11.425], [5.485, 3.138, 13.474], [8.206, 9.425, 11.709], [9.925, 9.115, 9.801], [5.759, 1.071, 5.687], [3.595, 9.379, 7.285], [3.967, 4.284, 10.106], [7.71, 3.916, 10.792], [9.48, 6.137, 6.907], [7.049, 2.759, 13.118], [8.721, 3.647, 7.258], [3.735, 7.748, 5.276], [1.907, 9.291, 9.291], [0.486, 8.895, 5.651], [0.797, 2.158, 10.316], [7.942, 5.675, 8.869], [1.92, 6.02, 6.455], [4.563, 8.34, 8.089], [7.917, 1.394, 11.005], [1.916, 9.595, 5.206], [5.128, 1.993, 10.098], [0.292, 7.362, 5.081], [7.201, 10.463, 11.034], [8.01, 2.751, 11.842], [8.717, 0.44, 5.782], [3.476, 9.358, 5.656], [0.119, 4.393, 5.499], [10.071, 3.192, 6.493], [0.338, 1.744, 11.82], [9.642, 1.796, 5.781], [0.574, 0.648, 8.281], [5.77, 10.505, 11.753], [2.385, 8.526, 11.64], [5.185, 4.482, 12.622], [8.234, 5.179, 7.395], [10.228, 7.95, 12.267], [5.866, 0.78, 7.284], [6.878, 6.342, 23.35], [8.306, 5.789, 18.987], [5.129, 7.456, 23.059], [6.783, 7.448, 19.399], [6.877, 4.969, 24.822], [5.21, 4.734, 20.701], [1.631, 3.679, 24.45], [10.344, 6.526, 17.667], [3.38, 4.97, 24.821], [6.824, 8.846, 20.915], [8.63, 8.929, 24.446], [3.138, 1.883, 19.234], [1.632, 10.184, 22.864], [5.149, 1.145, 19.472], [8.59, 4.645, 20.761], [10.401, 3.577, 21.074], [3.378, 6.342, 23.348], [3.379, 10.219, 24.822], [10.379, 1.096, 23.346], [10.379, 4.972, 24.823], [3.379, 2.529, 24.877], [6.879, 7.779, 24.875], [1.618, 9.956, 20.791], [1.631, 4.933, 22.867], [10.447, 7.434, 19.61], [10.32, 6.069, 21.072], [1.81, 6.034, 19.187], [8.695, 8.364, 19.32], [5.097, 6.154, 19.276], [8.627, 4.934, 22.868], [8.63, 3.678, 24.45], [10.342, 0.844, 21.267], [10.379, 2.531, 24.874], [3.378, 7.778, 24.873], [5.129, 2.207, 23.06], [10.379, 7.782, 24.874], [8.67, 3.261, 19.238], [3.39, 8.827, 21.044], [8.652, 0.752, 19.286], [8.628, 10.183, 22.862], [6.862, 3.503, 21.04], [1.388, 0.782, 19.281], [0.904, 9.773, 16.762], [3.258, 0.856, 21.12], [8.629, 7.458, 23.059], [1.628, 8.562, 19.224], [6.947, 6.106, 21.132], [7.005, 2.021, 19.572], [3.388, 6.042, 21.213], [6.947, 0.809, 21.23], [10.328, 2.102, 19.677], [6.879, 1.093, 23.35], [7.951, 7.298, 13.616], [3.563, 3.556, 20.506], [10.378, 10.222, 24.816], [1.63, 8.929, 24.446], [5.129, 10.18, 22.865], [1.631, 2.21, 23.06], [8.62, 9.877, 20.771], [1.725, 4.616, 20.662], [5.13, 4.931, 22.865], [6.88, 2.529, 24.876], [6.88, 10.22, 24.821], [5.13, 8.926, 24.449], [9.617, 4.079, 16.802], [8.629, 2.21, 23.059], [3.379, 1.093, 23.351], [3.458, 7.405, 19.605], [1.629, 7.459, 23.058], [5.108, 10.036, 20.725], [10.378, 6.344, 23.351], [5.13, 3.678, 24.448], [5.832, 3.711, 18.782], [1.101, 4.644, 11.356], [5.081, 8.668, 19.158], [2.013, 4.734, 16.621], [3.214, 9.621, 15.33], [5.599, 7.225, 14.926], [6.913, 4.627, 16.692], [6.023, 5.901, 10.591], [1.861, 6.546, 9.948], [8.744, 6.409, 15.713], [1.499, 3.237, 19.158], [3.043, 7.538, 17.366], [8.544, 5.336, 17.128], [1.555, 6.313, 16.976], [5.305, 3.234, 15.051], [7.032, 7.427, 17.285], [2.229, 4.91, 13.784], [1.314, 7.033, 15.414], [7.172, 7.709, 15.468], [5.62, 3.162, 17.01], [10.413, 8.826, 21.099], [7.327, 9.382, 15.314], [6.617, 1.785, 17.243], [3.942, 2.759, 17.398], [3.359, 10.684, 17.882], [3.337, 7.539, 13.82], [0.881, 4.273, 13.01], [2.556, 9.446, 16.923]]}, "run_times": ["melt and quench of 2 cells with the learned potential PET-MAD, 64 runs (172 atoms): 2,215 to 5,011 s each on 4 vCPUs (AMD EPYC, Intel Xeon).", "r²SCAN relaxation, 128 runs (172 atoms): 112 to 2,247 s each on 16 vCPUs (AMD EPYC, Intel Xeon).", "HSE06 single point, 4 runs (172 atoms): 556 to 752 s each on 16 vCPUs (AMD EPYC, Intel Xeon)."]}